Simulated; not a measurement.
{"capacitor": "A film of wurtzite ZnO (0001), 8 cation planes thick, at the polar bulk's lattice, between Pd(111) electrodes", "model": "It's a periodic stack at 0 K, which starts as one domain with abrupt, coherent interfaces, though the search may move their outermost anions. One slab of the electrode joins the film's top to the next image's bottom, which shorts the capacitor. The cell's area is 27.1 Å², each plane has 3 of the film's cations, and the electrodes are strained onto it. Unless a change is named, the film starts stoichiometric, in whole bilayers. Polarisation is counted from the flat, layered form's, so it points to the metal-polar face.", "method": "Plane-wave PAW DFT in VASP 6.6.1 at 520 eV, with 6 irreducible k-points, Gaussian smearing of 0.15 eV and no spin. For each face the learned potential PET-MAD proposed structures, from a basin-hopping search of the registry and the outermost atoms' places, at one orientation of the electrode. Where it found several low ones, they were ranked by three DFT steps each, in a film of 6 cation planes whose middle was held as in the bulk. The whole stack's atoms and its third cell vector were then relaxed in r²SCAN+rVV10, with PET-MAD proposing the steps. Every other method is a single point on that structure. A barrier is the distance from the Fermi level to the film's band edge, extrapolated to its outermost cations along the straight line of the electrostatic potential at its middle's atoms, whose slope is the field. In a polar (001) fluorite that line is fitted with a tail from each face, which falls to 31% a plane, so its field is the one that the middle would have without the faces' distortions. r²SCAN+rVV10's edges are those of a crystal that repeats the film's middle, on a Γ-centred mesh and without spin–orbit coupling. Each other method's edges are those, moved by its difference from r²SCAN+rVV10 in the bulk. r²SCAN+rVV10, PBEsol, LDA and RPBE, whose gaps are too small, are each self-consistent in the whole stack. The values with HSE06's edges keep r²SCAN+rVV10's potential and Fermi level in the stack. The polarisation is the Berry phase of the crystal that repeats the middle, and the displacement field adds the electrons' response to the film's field, by PBEsol's optical permittivity. A layer's offset is null where it lacks a fifth or more of the bulk's anions. A contact is a pair within 1.2 times the sum of its covalent radii, and isn't a bond where anions lie between two metals.", "known_errors": "These ideal interfaces miss our marks against measured ones, which are rough, oxidised and full of defects. Our 52 barriers with HSE06's edges are a mean of 0.6 eV (28%) off, counting three that we couldn't calculate as wholly wrong, and their changes between electrodes 0.47 eV (94%), with 71% of signs right. In GaN the Fermi level always came out too near the valence band, by up to 1.2 eV. In our own tests, HSE06 in the whole stack differed from its edges alone by a mean of 0.15 eV, and by up to 0.7 (25%). An electrode twice as thick moved two stacks' barriers by up to 0.07 eV (3%), and Quantum ESPRESSO matched VASP's PBEsol barriers to a mean of 0.01 eV (under 1%). The barriers' changes on switching also miss our mark. Eight are a mean of 0.7 eV (130%) from measured ones, which is worse than guessing no change. SrRuO₃'s screening length on BaTiO₃ is 2.1 and 3.4 times two measured ones. An electrode twice as thick moved two stacks' changes by 0.05 eV (14 and 10%). Faces of nearly the same energy can have very different barriers, and the search can miss a lower one. Between HfO₂, Hf₀.₅Zr₀.₅O₂ and ZrO₂ on one electrode, beyond the usual shift between those films, 30% of the barriers differed by over 0.25 eV (14% of their mean), and the worst by 2.5 eV, which can reverse the change on switching. So such a difference may come from the face that was found, and not from the film or electrode.", "numerical_checks": "The relaxation took 4 DFT points, and left a largest force of 0.018 eV/Å. A single point with spin ended with moments of up to 0.53 µB, on Pd, and an energy 0.284 eV a cell lower. A finer k-mesh moves PBEsol's barriers by up to 0.030 eV (4.2% of its gap), and the voltage across the film from 0.154 to 0.170 V (by 10%). Spin moves r²SCAN+rVV10's barriers by up to 0.096 eV (8.0% of its gap), and the voltage across the film from 0.124 to 0.053 V (by 57%).", "doubts": ["Some of these results are doubtful; see the notes after them."], "the_film's_bulk": {"lattice": "stress-free", "atoms_in_its_cell": 4, "that_cell's_r²SCAN+rVV10_edges_A": [3.227, 3.227, 5.199], "angles_deg": [90.0, 90.0, 120.0], "gaps_eV": {"r²SCAN+rVV10": 1.19, "PBEsol": 0.71, "LDA": 0.76, "RPBE": 0.91, "HSE06": 2.55}, "the_polar_phase's_r²SCAN+rVV10_polarisation_across_the_film_uC_per_cm2": 85.2, "its_PBEsol_optical_permittivity": 4.97}, "the_electrodes": {"crystal": "fcc Pd", "face": "Pd(111)", "r²SCAN+rVV10_bulk_a_b_c_A": [3.899, 3.899, 3.899], "principal_strains_to_fit_the_film_percent": [1.4, 1.4], "atomic_planes": 5, "atoms_in_its_first_plane": {"Pd": 4}}, "on_switching": {"about": "The downward state is the upward one inverted. Each polarity has its own lowest interfaces, so these include any change in their bonding or registry, which a real electrode may not follow. The effective screening length is ε₀ times the barrier's change over the displacement field's, and is negative where that bonding outweighs the imperfect screening.", "either_electrode": {"electron_barrier_with_the_polarisation_pointing_away_less_towards_it_eV": {"r²SCAN+rVV10": -0.12, "PBEsol": -0.15, "LDA": -0.16, "RPBE": -0.14, "the_methods_agree_in_sign": "yes", "PBEsol_on_a_finer_k-mesh": -0.17, "r²SCAN+rVV10_with_spin": -0.05}, "r²SCAN+rVV10_effective_screening_length_A": -0.006}}, "polarised_upwards": {"outcome": "It stays polar, with 100% of the bulk's polarisation across its middle.", "between_the_outermost_cation_planes_A": 18.26, "barriers_at_the_bottom_and_top_eV": {"HSE06's edges on r²SCAN+rVV10's line-up": {"for_electrons": [0.6, 0.72], "for_holes": [1.95, 1.83]}, "r²SCAN+rVV10": {"for_electrons": [0.15, 0.27], "for_holes": [1.04, 0.91]}, "PBEsol": {"for_electrons": [-0.16, -0.01], "for_holes": [0.87, 0.72]}, "LDA": {"for_electrons": [-0.14, 0.02], "for_holes": [0.89, 0.73]}, "RPBE": {"for_electrons": [0.0, 0.13], "for_holes": [0.92, 0.78]}, "PBEsol_on_a_finer_k-mesh": {"for_electrons": [-0.15, 0.02], "for_holes": [0.86, 0.69]}, "r²SCAN+rVV10_with_spin": {"for_electrons": [0.25, 0.3], "for_holes": [0.94, 0.89]}}, "upward_field_in_the_film_MV_per_cm": {"r²SCAN+rVV10": 0.7, "PBEsol": 0.8, "LDA": 0.9, "RPBE": 0.8}, "r²SCAN+rVV10_in_the_middle": {"upward_polarisation_of_its_structure_at_no_field_uC_per_cm2": 85.6, "upward_displacement_field_uC_per_cm2": 85.9, "strain_across_the_film_percent": 0.0}, "r²SCAN+rVV10_cation_planes_from_the_bottom": {"height_A": [0.0, 2.6, 5.2, 7.8, 10.4, 13.0, 15.6, 18.26], "cations'_offset_above_their_layer's_anions_A": [0.59, 0.63, 0.63, 0.63, 0.63, 0.63, 0.63, 0.69], "that_offset_in_the_bulk_A": [0.63, 0.63, 0.63, 0.63, 0.63, 0.63, 0.63, 0.63], "states_at_the_Fermi_level_per_eV_and_cation": [0.051, 0.0049, 0.00068, 0.00023, 0.00053, 0.0025, 0.013, 0.045], "cations'_mean_Bader_charge_e": [1.26, 1.27, 1.27, 1.27, 1.27, 1.27, 1.27, 1.1]}, "r²SCAN+rVV10_interfaces": {"bottom": {"outermost_cations_to_the_electrode's_first_plane_A": 2.66, "that_plane's_buckling_A": 0.17, "outermost_non-metals'_heights_beyond_those_cations_A": {"O": [0.59, 0.59, 0.59]}, "contacts_from_the_film_to_the_electrode": [{"pair": "O–Pd", "per_nm2": 11.1, "shortest_and_mean_A": [2.17, 2.18]}, {"pair": "Zn–Pd", "per_nm2": 22.2, "shortest_and_mean_A": [2.69, 3.05]}], "Bader_charge_of_the_electrode's_nearer_half_e_per_nm2": 2.26, "outermost_non-metals'_mean_Bader_charges_e": {"O": -1.16}, "search": "PET-MAD relaxed 192 structures, and DFT tried 3. In J/m² over the chosen one they had 0.01, 0.00, 0.01 in r²SCAN+rVV10, roughly, and -0.01, 0.00, 0.01 on PET-MAD."}, "top": {"outermost_cations_to_the_electrode's_first_plane_A": 2.27, "that_plane's_buckling_A": 0.09, "outermost_non-metals'_heights_beyond_those_cations_A": {"O": [-0.69, -0.69, -0.69]}, "contacts_from_the_film_to_the_electrode": [{"pair": "Zn–Pd", "per_nm2": 25.9, "shortest_and_mean_A": [2.51, 2.67]}], "Bader_charge_of_the_electrode's_nearer_half_e_per_nm2": -1.96, "outermost_non-metals'_mean_Bader_charges_e": {"O": -1.23}, "search": "Of 192 structures relaxed on PET-MAD, no other was distinct and low enough to try in DFT."}}, "r²SCAN+rVV10_structure": {"formula": "O24Zn24Pd20", "cell_A": [[0.0, 5.59, 0.0], [-4.841, 2.795, 0.0], [-2.463, -0.488, 32.08]], "atoms_x_y_z_A": "Pd -0.85 4.19 -4.89; Pd -0.78 1.43 -4.89; Pd -3.20 2.74 -4.89; Pd -3.22 5.58 -4.87; Pd -0.01 5.57 -2.79; Pd -2.52 4.14 -2.62; Pd -2.34 6.93 -2.62; Pd -0.02 2.88 -2.62; O -1.66 6.52 -0.59; O -3.19 3.73 -0.59; O -4.84 6.45 -0.59; Zn 0.00 5.57 -0.10; Zn -1.62 2.77 0.05; Zn -3.23 5.57 0.05; O 0.00 5.57 1.90; O -1.62 2.77 2.01; O -3.23 5.57 2.02; Zn -1.59 6.49 2.60; Zn -3.25 3.69 2.60; Zn 0.00 3.73 2.60; O -1.61 6.51 4.57; O -3.24 3.71 4.57; O 0.00 3.72 4.57; Zn -3.23 5.58 5.19; Zn -1.62 2.78 5.20; Zn 0.00 5.58 5.22; O -1.62 2.78 7.17; O -3.24 5.58 7.17; O -0.01 5.58 7.19; Zn -3.24 3.72 7.80; Zn -1.63 6.51 7.81; Zn -0.01 3.71 7.81; O -3.24 3.72 9.77; O -1.62 6.51 9.78; O -0.01 3.71 9.78; Zn -0.01 5.58 10.40; Zn -1.63 2.79 10.41; Zn -3.24 5.58 10.41; O -0.01 5.59 12.37; O -1.63 2.79 12.38; O -3.24 5.57 12.38; Zn -1.62 6.51 12.99; Zn -0.01 3.72 12.99; Zn -3.24 3.72 13.03; O -1.63 6.51 14.96; O -0.01 3.72 14.96; O -3.24 3.72 15.01; Zn -0.03 5.57 15.60; Zn -1.61 2.77 15.60; Zn -3.24 5.60 15.60; O -3.24 5.61 17.57; O -0.04 5.56 17.57; O -1.60 2.77 17.57; Zn -3.24 3.72 18.09; Zn -1.63 6.51 18.35; Zn -0.01 3.71 18.35; Pd -0.80 2.28 20.50; Pd -0.82 5.08 20.50; Pd -3.23 6.49 20.51; Pd -3.23 3.68 20.60; Pd -0.02 3.69 22.76; Pd -0.03 0.89 22.78; Pd -2.44 2.28 22.78; Pd -2.43 5.09 22.78; Pd -4.07 7.88 24.99; Pd -4.06 5.10 24.99; Pd -1.65 3.68 24.99; Pd -1.63 6.49 25.00"}}, "notes_on_the_results": {"doubts": ["In this stack, spin moves r²SCAN+rVV10's barriers by up to 0.096 eV (8.0% of its gap), and the voltage across the film from 0.124 to 0.053 V (by 57%).", "In this stack, in r²SCAN+rVV10 a band edge at a face is within 0.3 eV of the Fermi level or past it, so carriers may spill into the film and screen it more than they would with the true gap."]}, "run_times": ["r²SCAN+rVV10 relaxation of the film's bulk crystal in VASP (4 atoms): 208 s on 32 vCPUs (AMD EPYC).", "r²SCAN+rVV10, PBEsol, LDA, RPBE, TASK band edges of the film's bulk crystal in VASP (4 atoms): 60 s on 32 vCPUs (AMD EPYC).", "HSE06 band edges of the film's bulk crystal in VASP (4 atoms): 144 s on 32 vCPUs (AMD EPYC).", "r²SCAN+rVV10 Berry phases and PBEsol optical permittivity of the film's bulk crystal in VASP (4 atoms): 251 s on 32 vCPUs (AMD EPYC).", "r²SCAN+rVV10 relaxation of an electrode's bulk crystal in VASP (4 atoms): 240 s on 16 vCPUs (AMD EPYC).", "search for an interface's structure with the learned potential PET-MAD, 2 runs (44 atoms): 163 to 257 s each on 32 vCPUs (AMD EPYC, Intel Xeon).", "first relaxation of a capacitor with the learned potential PET-MAD, 4 runs (56 to 68 atoms): 12 to 18 s each on 8 vCPUs (AMD EPYC).", "r²SCAN+rVV10 relaxation of a capacitor in VASP, with steps from PET-MAD, 4 runs (56 to 68 atoms): 1,359 to 2,439 s each on 32 vCPUs (AMD EPYC).", "r²SCAN+rVV10 single point of a capacitor in VASP, with Bader charges by critic2 (68 atoms): 610 s on 32 vCPUs (Intel Xeon).", "PBEsol, LDA, RPBE single points of a capacitor in VASP (68 atoms): 759 s on 32 vCPUs (Intel Xeon).", "PBEsol single point of a capacitor in VASP (68 atoms): 695 s on 32 vCPUs (AMD EPYC).", "r²SCAN+rVV10 single point of a capacitor with spin in VASP (68 atoms): 1,275 s on 32 vCPUs (AMD EPYC).", "r²SCAN+rVV10 band edges and Berry phase of a crystal that repeats the film's middle in VASP (4 atoms): 34 s on 32 vCPUs (Intel Xeon)."]}